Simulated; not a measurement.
{"formula": "AgSnNb2S4", "space_group": "P-3m1", "property": "relaxed structure and formation energy", "method": {"name": "r²SCAN", "program": "dft", "known_error": "On compounds other than oxides and halides in our tests, it missed measured formation enthalpies by 0.06 eV per atom and volumes by 1.6% on average. Its competing phases and elements may have used any of our builds. Put on one zero, their energies agreed within 0.13 meV per atom in nine of ten, but about one magnetic run in fifty ended in another state."}, "notes": ["A learned potential took the relaxation's first steps, and DFT finished it. No distortion of lower symmetry was looked for, except any that an order of spins or orbitals brings, so the crystal may be unstable against one.", "The values with spin–orbit coupling rest on a further run, with no atom moved. All the others leave it out.", "The hull is built from a list of measured and predicted phases of these elements, in the same method. Most of those were relaxed by a learned potential and then loosely by DFT, which in a few left the potential's cell as it was.", "In our tests the cohesive energies of 22 transition metals missed by 0.4 eV per atom on average, and a compound carries its elements' errors in proportion.", "The states at the Fermi level are averaged over about 0.1 eV.", "A label such as S1 counts that element's sites, in the structure's order.", "Our list of phases has no other structure of this formula, so none was compared."], "values": {"formation_energy_eV_per_atom": -0.964, "energy_above_hull_meV_per_atom": 21, "cohesive_energy_eV_per_atom": 4.82, "band_gap_eV": 0.0, "states_at_fermi_level_per_eV_per_atom": 0.22, "unenhanced_sommerfeld_coefficient_mJ_per_K2_per_mol_of_atoms": 0.52, "density_g_per_cm3": 5.57, "volume_Å3_per_atom": 20.14, "magnetic_order": "none", "formation_energy_with_spin_orbit_eV_per_atom": -0.962, "band_gap_with_spin_orbit_eV": 0.0, "states_at_fermi_level_with_spin_orbit_per_eV_per_atom": 0.2, "dimensions_of_bonding": 3, "is_polar": false, "nearest_neighbours_Å": {"Ag–S": 2.39, "Nb–S": 2.48, "Sn–S": 2.81}, "neighbours": {"Ag": "2 S at 2.39 Å (180° apart)", "Sn": "2 S at 2.81 Å (180° apart) and 6 Sn at 3.35 Å", "Nb": "6 S at 2.48 Å and 6 Nb at 3.35 Å [NbS₆ trigonal prism]", "S1": "1 Ag at 2.39 Å and 3 Nb at 2.48 Å", "S2": "3 Nb at 2.48 Å and 1 Sn at 2.81 Å"}, "shortest_distances_of_other_pairs_Å": {"Ag–Ag": 3.35}, "lowest_mixture_of_other_formulas": [{"formula": "SnNb3S6", "space_group": "P6_322", "share_of_atoms": 0.625, "formation_energy_eV_per_atom": -1.182, "structure_is_from": "the Materials Project"}, {"formula": "SnNbS2", "space_group": "P6_3/mmc", "share_of_atoms": 0.25, "formation_energy_eV_per_atom": -0.985, "structure_is_from": "the Materials Project"}, {"formula": "Ag", "share_of_atoms": 0.125}], "energy_above_that_mixture_meV_per_atom": 21}, "structure": {"cell": {"a": 3.349, "c": 16.588}, "sites": [["Ag", "1a", 0, 0, 0], ["Sn", "1b", 0, 0, 0.5], ["Nb", "2d", "1/3", "2/3", 0.2371], ["S", "2c", 0, 0, 0.144], ["S", "2c", 0, 0, 0.3304]], "relaxed_in": "r²SCAN", "before_relaxation": {"source": "a calculated one from the Open Quantum Materials Database", "space_group": "P-3m1", "cell": {"a": 3.357, "c": 16.712}, "sites": [["Ag", "1a", 0, 0, 0], ["Sn", "1b", 0, 0, 0.5], ["Nb", "2d", "1/3", "2/3", 0.2376], ["S", "2c", 0, 0, 0.1445], ["S", "2c", 0, 0, 0.3309]]}}, "notes_on_the_results": {"notes": ["Through its 6 S, Nb shares edges with 6 Nb. That count leaves out Ag and Sn.", "The formation energy is relative to fcc Ag, grey Sn, bcc Nb and orthorhombic S₈.", "No lower state came from starting with parallel spins. The first, coarse run had moments, which died in the relaxation."]}, "run_times": {"relaxation_and_ground_state": ["The learned potential PET-MAD, first guess at the structure, which DFT may not use (8 atoms): 16 s on 4 vCPUs (AMD EPYC).", "r²SCAN single point, 5 runs (8 atoms): from 9 s (324 k-points, light settings) to 15 s (576 k-points) on 4 vCPUs (AMD EPYC), summing to 59 s.", "r²SCAN relaxation, 3 runs (8 atoms, 5 steps): from 9 s (576 k-points) to 11 s (288 k-points, spin-polarised) on 16 vCPUs (AMD EPYC), summing to 30 s.", "r²SCAN single point with band energies (8 atoms, 288 k-points, bands at 172 k-points): 9 s on 16 vCPUs (AMD EPYC).", "r²SCAN single point with density of states (8 atoms, 144 k-points, 1,152-point k-mesh for the density of states): 24 s on 4 vCPUs (AMD EPYC).", "r²SCAN+SOC single point with density of states (8 atoms, 144 k-points, 1,152-point k-mesh for the density of states): 16 s on 16 vCPUs (AMD EPYC).", "Together these used 21 vCPU-minutes."]}}